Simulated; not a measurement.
{"material": "amorphous SiO₂/largely crystalline HfO₂ with an oxide layer of 75% Sn and 25% Al", "family": "dipole layers between amorphous silica and largely crystalline hafnia", "design": {"dopant": "Sn", "codopant": "Al", "share": 25}, "added_cations_1e14_per_cm2": {"Al": 1.81, "Sn": 5.44}, "method": "Learned potentials made this structure. NEP89 quenched the two films, and PET-MAD relaxed them, and then, with every mass set to 25 u, melted the middle of the stack at 5000 K, held it at 3200 K for 4.5 ps, cooled it to 1400 K in 9 ps and then to 100 K, and relaxed it. r²SCAN at 500 eV (PAW, Γ point, dipole correction) then relaxed it for up to 12 steps, towards 0.12 eV/Å. Atoms tagged 0 stayed where the potentials put them, and those tagged 2 moved as one body. The undoped stacks' and crystalline oxides' values were calculated beforehand in the DFT code, with the same PAW files. A threshold shift is the vacuum step of a blank, which is the same stack with a layer of HfO₂, less this stack's.", "check_against_measurements": "This method missed its check: for six elements, differences between mean shifts were 0.32 V off, where 0.25 was allowed and predicting no change gives 0.44. That supports a large change's direction, and not its size. The other quantities are unchecked. Measured with Al alone, in other stacks: +40 mV for each 10¹⁴/cm² (Suarez-Segovia et al., IEEE Electron Device Letters), and +0.12 V for 0.56 nm of its oxide (Zheng et al., IEEE Transactions on Electron Devices, 2022). No measured shift was compared for Sn.", "limits": "There is no silicon channel, gate metal or fixed charge, and the layer was put at the interface by hand. The potentials have no explicit long-range electrostatics. PET-MAD's energies favour large dipoles more than r²SCAN's do, so it probably exaggerates differences between layers. The slab's free faces can set its gap. The melt's height is fixed by an assumed volume for each oxide, which the added thickness mostly repeats.", "note": "This is one small glass. Its step scatters from glass to glass by 0.6 to 1.2 V, depending on the layer, so only the mean of many is a prediction. A state's shares are as the DFT code divides it among the atoms, and another division would give other shares.", "zero_of_the_shifts": "The blank only adds HfO₂ to HfO₂, which should shift nothing, yet its vacuum step lies 0.26 ± 0.05 V from that of the stack with no layer, for an unknown cause. So the zero of these shifts is unsure by about that much, and those from the blank were mostly more negative than the measured ones.", "threshold_shift_of_all_cells_V": {"mean": 0.015, "standard_error": 0.067, "cells": 117, "mean_from_the_stack_with_no_layer": 0.282}, "r2SCAN": {"vacuum_step_hafnia_less_silica_eV": -0.83, "slab_gap_eV": 2.55, "highest_filled_state_shares": {"O": 0.96, "Si": 0.0, "Hf": 0.04, "Sn": 0.0, "Al": 0.0}, "lowest_empty_state_shares": {"O": 0.59, "Si": 0.02, "Hf": 0.05, "Sn": 0.34, "Al": 0.01}, "threshold_shift_V": -0.521, "largest_force_left_eV_per_angstrom": 0.254, "dopants": {"Al": {"effective_coordination_number": 3.93, "oxygen_bond_angstrom": 1.766, "share_of_its_oxygens_on_Si": 0.12, "share_of_its_oxygens_on_Hf": 0.62}, "Sn": {"effective_coordination_number": 4.73, "oxygen_bond_angstrom": 2.01, "share_of_its_oxygens_on_Si": 0.2, "share_of_its_oxygens_on_Hf": 0.64}}, "Si_O_Si_bridges": 45, "oxygens_on_one_Si": 6, "O_O_bonds": 0}, "structure_from_the_learned_potentials": {"cell_angstrom": [10.5, 10.5, 29.0], "elements": "O O O O Si O O Si O Si O Si O O O O O Si Si O O Si Si Si O Si O O O Si O O O Si Si O O O Si O Si O O Si O Si O O Si O O O O O Si O O O O O O Si O Si Si O O O Si O O Si O O Hf O O O O O Hf O Hf Hf O O O Hf Hf O Hf Hf O O Hf Hf O O O O O O O O O Hf O O Hf Hf O O O O O O O Hf O O O Hf Hf Hf O Hf Hf O O O Hf O O O Hf O O O Hf O Hf O Hf O Sn O O Sn O O Sn O Al O O Sn Sn O O O Al O O O Sn O O", "tags": "11101010110011101010101001111111010100000111000000000001100111001111000111221212221211212222211111112212122121221211212111211122221221122111212211111111111111111111111", "positions_angstrom": [[2.639, 5.907, 11.508], [7.684, 7.948, 9.891], [9.741, 2.7, 12.045], [5.884, 2.443, 5.52], [0.515, 1.939, 11.424], [0.564, 1.267, 5.435], [7.121, 2.176, 11.962], [8.22, 1.629, 8.32], [9.054, 5.944, 8.984], [4.139, 6.511, 11.754], [4.979, 0.571, 7.285], [3.121, 4.092, 7.703], [9.526, 2.742, 18.105], [0.54, 9.179, 9.954], [0.992, 8.554, 12.625], [8.508, 2.124, 5.28], [9.058, 9.161, 11.741], [9.2, 8.319, 5.897], [1.543, 8.312, 9.025], [8.0, 7.351, 5.291], [5.749, 0.828, 9.958], [5.835, 0.018, 8.538], [8.299, 7.799, 11.395], [1.862, 1.843, 8.797], [3.276, 1.653, 5.651], [4.392, 7.905, 9.04], [8.48, 1.963, 9.842], [3.019, 4.841, 9.164], [0.478, 4.687, 10.447], [1.88, 5.492, 10.142], [8.279, 4.38, 10.87], [1.289, 6.783, 9.422], [7.012, 6.582, 7.568], [9.486, 5.378, 10.416], [3.934, 6.487, 6.19], [3.056, 8.732, 9.435], [9.583, 1.3, 7.517], [5.411, 6.386, 5.495], [4.66, 1.943, 6.47], [0.157, 7.94, 5.248], [6.974, 6.236, 5.967], [0.352, 0.441, 11.911], [3.129, 1.647, 9.766], [8.368, 2.811, 11.196], [1.915, 0.639, 7.706], [9.534, 1.0, 5.913], [1.792, 3.168, 7.835], [2.84, 7.321, 5.33], [8.152, 7.243, 8.528], [7.395, 0.229, 8.132], [2.162, 9.77, 5.445], [4.149, 7.168, 7.631], [7.429, 4.682, 5.649], [3.195, 5.057, 6.415], [1.643, 8.293, 5.828], [3.06, 0.116, 11.977], [4.764, 6.95, 10.305], [9.048, 9.944, 5.646], [7.467, 2.858, 7.562], [9.421, 6.616, 11.467], [4.596, 2.254, 11.795], [5.866, 1.236, 11.533], [4.41, 3.12, 7.559], [1.981, 0.748, 6.06], [3.18, 1.612, 11.393], [0.596, 1.915, 9.797], [5.554, 8.969, 8.756], [1.945, 2.52, 11.962], [7.337, 3.072, 5.954], [9.196, 7.953, 7.5], [1.437, 8.235, 7.424], [0.172, 9.401, 11.543], [6.31, 1.049, 18.922], [0.528, 8.367, 20.083], [2.263, 0.498, 23.324], [0.51, 6.897, 23.748], [5.738, 3.693, 17.958], [2.266, 9.745, 21.74], [3.907, 0.361, 19.604], [5.764, 9.752, 21.736], [9.262, 0.5, 23.322], [5.763, 7.225, 21.937], [9.186, 7.464, 19.611], [5.763, 0.502, 23.321], [0.124, 5.785, 19.554], [4.962, 5.263, 12.429], [5.763, 1.975, 21.931], [6.062, 1.281, 15.514], [7.514, 8.339, 22.22], [7.514, 4.457, 23.693], [5.763, 5.752, 23.325], [0.515, 3.085, 22.222], [4.014, 4.456, 23.697], [0.537, 3.299, 20.084], [9.17, 9.359, 16.105], [3.545, 9.905, 16.58], [3.096, 4.273, 15.254], [5.96, 6.183, 17.948], [5.212, 9.115, 17.722], [1.186, 5.302, 17.088], [0.513, 4.455, 23.693], [9.264, 7.22, 21.927], [8.65, 5.546, 15.158], [7.516, 6.899, 23.747], [5.028, 10.08, 15.018], [7.514, 3.089, 22.219], [2.263, 7.218, 21.934], [7.497, 8.606, 20.009], [4.012, 8.337, 22.224], [9.162, 4.235, 19.544], [7.514, 9.707, 23.695], [0.512, 9.704, 23.691], [7.389, 3.403, 20.098], [2.263, 1.968, 21.932], [5.415, 2.584, 14.266], [4.14, 8.368, 20.06], [4.011, 6.898, 23.752], [5.928, 4.808, 19.68], [9.264, 1.971, 21.933], [4.159, 7.708, 12.834], [4.228, 3.36, 20.126], [1.895, 4.752, 19.54], [4.013, 3.088, 22.222], [9.286, 1.934, 16.226], [7.497, 2.929, 16.027], [2.11, 9.651, 19.571], [2.263, 5.748, 23.326], [5.763, 4.503, 21.738], [4.013, 1.648, 23.748], [4.015, 9.706, 23.697], [4.61, 2.025, 18.686], [7.512, 1.649, 23.746], [9.261, 9.748, 21.737], [0.897, 0.598, 19.963], [5.812, 9.814, 19.597], [9.264, 4.498, 21.736], [0.513, 1.646, 23.751], [2.632, 9.383, 14.782], [4.309, 7.334, 18.356], [7.604, 8.276, 15.43], [9.263, 5.751, 23.32], [0.616, 2.675, 15.933], [0.514, 8.334, 22.219], [2.266, 4.497, 21.741], [10.053, 6.252, 16.509], [9.399, 7.829, 17.659], [2.729, 8.3, 17.656], [6.984, 4.76, 16.706], [2.081, 0.275, 17.655], [5.819, 10.437, 12.475], [0.742, 1.682, 18.385], [7.838, 5.896, 19.891], [1.87, 3.815, 16.385], [5.975, 5.518, 15.056], [7.888, 0.465, 15.654], [4.143, 9.613, 13.271], [7.394, 6.796, 14.26], [2.298, 3.166, 18.08], [10.32, 10.248, 14.796], [4.47, 1.317, 16.77], [0.952, 8.995, 14.307], [7.121, 7.393, 12.44], [0.074, 7.804, 15.343], [8.736, 5.106, 17.639], [4.598, 4.307, 14.075], [9.822, 0.366, 17.385], [3.66, 5.723, 19.352]]}, "structure_after_r2SCAN": {"cell_angstrom": [10.5, 10.5, 29.0], "elements": "O O O O Si O O Si O Si O Si O O O O O Si Si O O Si Si Si O Si O O O Si O O O Si Si O O O Si O Si O O Si O Si O O Si O O O O O Si O O O O O O Si O Si Si O O O Si O O Si O O Hf O O O O O Hf O Hf Hf O O O Hf Hf O Hf Hf O O Hf Hf O O O O O O O O O Hf O O Hf Hf O O O O O O O Hf O O O Hf Hf Hf O Hf Hf O O O Hf O O O Hf O O O Hf O Hf O Hf O Sn O O Sn O O Sn O Al O O Sn Sn O O O Al O O O Sn O O", "tags": "11101010110011101010101001111111010100000111000000000001100111001111000111221212221211212222211111112212122121221211212111211122221221122111212211111111111111111111111", "positions_angstrom": [[2.745, 5.794, 11.514], [7.73, 7.96, 9.899], [9.754, 2.665, 12.043], [5.884, 2.443, 5.52], [0.541, 1.921, 11.433], [0.564, 1.267, 5.435], [7.115, 2.261, 11.905], [8.22, 1.629, 8.32], [9.074, 5.951, 8.973], [4.258, 6.396, 11.692], [4.979, 0.571, 7.285], [3.121, 4.092, 7.703], [10.011, 2.293, 17.811], [0.554, 9.21, 9.909], [1.146, 8.53, 12.504], [8.508, 2.124, 5.28], [9.133, 9.155, 11.757], [9.2, 8.319, 5.897], [1.576, 8.325, 9.022], [8.0, 7.351, 5.291], [5.728, 0.875, 9.935], [5.835, 0.018, 8.538], [8.354, 7.806, 11.4], [1.862, 1.843, 8.797], [3.276, 1.653, 5.651], [4.414, 7.9, 9.031], [8.499, 1.972, 9.831], [3.038, 4.842, 9.147], [0.518, 4.689, 10.431], [1.929, 5.485, 10.157], [8.339, 4.405, 10.878], [1.353, 6.808, 9.484], [7.012, 6.582, 7.568], [9.54, 5.397, 10.399], [3.934, 6.487, 6.19], [3.092, 8.746, 9.428], [9.583, 1.3, 7.517], [5.411, 6.386, 5.495], [4.66, 1.943, 6.47], [0.157, 7.94, 5.248], [6.974, 6.236, 5.967], [0.419, 0.424, 11.923], [3.138, 1.674, 9.768], [8.407, 2.836, 11.173], [1.915, 0.639, 7.706], [9.534, 1.0, 5.913], [1.792, 3.168, 7.835], [2.84, 7.321, 5.33], [8.152, 7.243, 8.528], [7.395, 0.229, 8.132], [2.162, 9.77, 5.445], [4.149, 7.168, 7.631], [7.429, 4.682, 5.649], [3.195, 5.057, 6.415], [1.643, 8.293, 5.828], [3.186, 0.104, 11.949], [4.808, 6.891, 10.233], [9.048, 9.944, 5.646], [7.467, 2.858, 7.562], [9.483, 6.63, 11.452], [4.607, 2.305, 11.814], [5.898, 1.276, 11.502], [4.41, 3.12, 7.559], [1.981, 0.748, 6.06], [3.197, 1.606, 11.392], [0.608, 1.906, 9.807], [5.579, 8.97, 8.771], [1.967, 2.496, 11.971], [7.337, 3.072, 5.954], [9.196, 7.953, 7.5], [1.437, 8.235, 7.424], [0.24, 9.393, 11.514], [7.043, 0.363, 18.905], [1.067, 7.825, 19.868], [2.786, -0.069, 23.108], [1.034, 6.33, 23.532], [6.346, 3.163, 17.783], [2.789, 9.178, 21.524], [4.483, -0.215, 19.344], [6.287, 9.185, 21.52], [9.785, -0.068, 23.106], [6.286, 6.658, 21.721], [9.769, 6.905, 19.404], [6.286, -0.065, 23.105], [0.675, 5.207, 19.263], [5.16, 5.177, 12.292], [6.286, 1.408, 21.715], [6.46, 0.875, 15.284], [8.037, 7.772, 22.004], [8.037, 3.889, 23.477], [6.286, 5.184, 23.109], [1.038, 2.517, 22.006], [4.537, 3.888, 23.481], [1.008, 2.722, 19.886], [9.455, 8.933, 16.078], [4.002, 9.526, 16.483], [3.373, 3.838, 14.876], [6.401, 5.674, 17.708], [5.697, 8.556, 17.503], [1.514, 5.073, 16.368], [1.036, 3.887, 23.477], [9.787, 6.653, 21.711], [8.872, 5.232, 14.822], [8.039, 6.332, 23.531], [5.349, 9.684, 14.843], [8.037, 2.522, 22.003], [2.786, 6.65, 21.718], [8.051, 7.998, 19.815], [4.535, 7.77, 22.008], [9.664, 3.705, 19.269], [8.037, 9.139, 23.479], [1.035, 9.137, 23.475], [7.888, 2.873, 19.869], [2.786, 1.4, 21.716], [5.711, 2.256, 14.192], [4.7, 7.758, 19.846], [4.534, 6.33, 23.536], [6.496, 4.357, 19.466], [9.787, 1.403, 21.717], [4.291, 7.605, 12.746], [4.659, 2.797, 19.891], [2.459, 4.161, 19.394], [4.536, 2.521, 22.006], [9.765, 1.392, 15.914], [7.982, 2.475, 15.646], [2.608, 9.185, 19.376], [2.786, 5.181, 23.11], [6.286, 3.936, 21.522], [4.536, 1.08, 23.532], [4.538, 9.139, 23.481], [5.444, 1.433, 18.646], [8.035, 1.082, 23.53], [9.784, 9.181, 21.521], [1.368, 0.082, 19.772], [6.382, 9.125, 19.392], [9.787, 3.93, 21.52], [1.036, 1.078, 23.535], [2.862, 9.251, 14.688], [4.729, 6.815, 18.093], [7.868, 7.808, 15.478], [9.786, 5.183, 23.104], [0.959, 2.276, 15.505], [1.037, 7.767, 22.003], [2.788, 3.929, 21.525], [10.315, 5.887, 16.124], [9.832, 7.359, 17.481], [3.162, 7.931, 17.525], [7.415, 4.259, 16.408], [2.566, -0.057, 17.484], [5.918, 10.457, 12.408], [1.17, 1.236, 18.232], [8.356, 5.35, 19.657], [2.111, 3.475, 16.007], [6.226, 5.079, 14.855], [8.162, -0.028, 15.684], [4.28, 9.499, 13.164], [7.493, 6.506, 14.153], [2.473, 2.905, 17.74], [10.501, 10.099, 14.733], [5.094, 0.841, 16.737], [1.17, 8.882, 14.21], [7.192, 7.387, 12.448], [0.296, 7.6, 15.106], [9.167, 4.645, 17.331], [4.873, 3.901, 13.735], [10.276, -0.109, 17.272], [4.141, 5.204, 19.118]]}, "run_times": ["melt and quench of 2 cells with the learned potential PET-MAD, 64 runs (167 atoms): 3,048 to 6,376 s each on 4 vCPUs (AMD EPYC, Intel Xeon).", "r²SCAN relaxation, 128 runs (167 atoms): 121 to 1,069 s each on 16 vCPUs (AMD EPYC, Intel Xeon).", "HSE06 single point, 2 runs (167 atoms): 649 to 962 s each on 16 vCPUs (Intel Xeon)."]}